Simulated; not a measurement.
{"material": "amorphous Ta₇₁Ba₂₉ oxide", "family": "optical oxide films and glasses", "design": {"base": "Ta", "second": "Ba", "second_percent": 29, "third": null, "third_percent": 0, "fourth": null, "fourth_percent": 0}, "nominal_atomic_percent": {"Ba": 9.46, "O": 67.37, "Ta": 23.16}, "method": "One cell of this glass, which learned potentials quenched from the melt and DFT then relaxed. One cell's values scatter about the glass's. Springs kept the hot anions from pairing. So fast a quench leaves more disorder than a real glass has, and the composition may really crystallise or unmix. VASP then calculated the cells in r²SCAN+rVV10 at one k-point, without spin. A cell counts as relaxed if no force is over 0.15 eV/Å. A learned potential proposes how the ions follow a strain or a field, and directions in which it slides are pinned. That can leave one cell's modulus a fifth too high. The moduli are Voigt's averages, an upper bound. Neighbours are counted within 1.32 times the cation's usual distance to its three nearest anions, and their means are over the cations. The mean bond length averages each kind of bond's median. The formation energy is from the elements' crystals and molecules, whose runs had their own cutoff and k-meshes, with no correction. The electrons' responses are plain r²SCAN's. The spectrum is of independent electrons on a finer mesh, with the empty bands raised by HSE06's shift. Tauc's line is fitted where α is 30,000 to 200,000 per cm, and no gap is given where it ends well below the cells' lowest transitions. The index is at 633 nm, from ε∞ in a finite field, with that spectrum's dispersion.", "check_against_measurements": {"summary": "Against measurements on dense films and bulk glasses of oxides and oxynitrides, this method's mean error, and its root-mean-square error in a change, were: density 1% low and 5% (45 cases); Young's modulus 18% low and 21% (29 cases); index 1% high and 3% (34 cases); dielectric constant κ 3% low and 37% (76 cases); Tauc gap 13% low and 23% (31 cases, and 1 with no value). Over amorphous materials of all sorts, they were 1% high and 2% for 50 bond lengths, and 1% high and 13% for 53 coordination numbers. No formation energy or thermal conductivity was compared.", "properties": {"density": {"bar": "met", "least_change_taken_as_resolved": "12%"}, "Young's modulus": {"bar": "missed, with an error in a change of 21% (23% among films), against a bar of 11% and 64% for predicting no change", "least_change_taken_as_resolved": "26%"}, "refractive index": {"bar": "missed, with an error in a change of 4.1% among films, against a bar of 3.5% and 19% for predicting no change", "least_change_taken_as_resolved": "7%"}, "dielectric constant κ": {"bar": "missed, with an error in a change of 37% (45% among films), against a bar of 15% and 90% for predicting no change", "least_change_taken_as_resolved": "57%"}, "Tauc gap": {"bar": "missed, with an error in a change of 23%, against a bar of 9% and 39% for predicting no change", "least_change_taken_as_resolved": "26%"}, "mean bond length": {"bar": "missed, with an error in a change of 2.7% among films, against a bar of 2% and 22% for predicting no change", "least_change_taken_as_resolved": "4%"}, "mean coordination number": {"bar": "missed, with an error in a change of 13% (15% among films), against a bar of 10% and 69% for predicting no change", "least_change_taken_as_resolved": "17%"}}}, "atoms_in_the_cell": {"Ba": 10, "O": 70, "Ta": 24}, "density_g_per_cm3": 6.793, "youngs_modulus_gpa": 49.509, "mean_coordination": 6.147, "mean_bond_length_angstrom": 2.272, "formation_energy_ev_per_atom": -3.14, "bulk_modulus_gpa": 51.372, "shear_modulus_gpa": 18.482, "failures": [], "structure_from_the_learned_potential": {"cubic_cell_side_angstrom": 11.939, "positions_angstrom": {"Ba": [[9.951, 2.053, 0.238], [8.341, 10.926, 2.76], [2.531, 10.271, 6.223], [5.667, 2.223, 1.086], [6.117, 6.413, 1.946], [7.299, 4.88, 6.135], [3.465, 1.083, 10.245], [2.386, 2.706, 6.457], [5.174, 9.489, 9.932], [9.843, 8.948, 11.445]], "O": [[2.397, 6.528, 3.373], [7.935, 1.601, 2.197], [0.228, 5.762, 5.599], [5.917, 10.74, 1.958], [7.855, 2.031, 10.698], [9.569, 5.781, 4.706], [0.984, 8.375, 4.867], [8.87, 11.592, 0.012], [6.329, 8.456, 3.566], [3.524, 10.892, 3.592], [5.054, 9.489, 7.212], [7.194, 5.04, 8.735], [2.565, 2.656, 3.514], [10.281, 1.22, 3.421], [5.063, 1.322, 3.56], [7.461, 1.52, 5.063], [11.795, 3.322, 7.264], [9.896, 0.803, 6.478], [5.944, 11.933, 10.761], [11.115, 1.644, 8.997], [6.406, 7.525, 11.567], [1.48, 4.614, 1.833], [0.369, 2.348, 11.069], [7.757, 9.942, 10.048], [7.791, 8.733, 6.195], [7.378, 4.044, 3.517], [0.419, 2.212, 1.65], [10.307, 4.284, 9.966], [6.031, 10.677, 4.738], [11.381, 7.049, 10.294], [3.922, 8.635, 1.632], [1.288, 0.452, 3.878], [0.308, 5.395, 8.665], [9.905, 3.771, 2.508], [5.499, 6.953, 9.08], [1.919, 2.868, 8.948], [3.163, 3.001, 0.07], [6.489, 0.259, 7.012], [9.437, 3.242, 5.348], [10.437, 9.437, 2.165], [3.299, 0.728, 1.398], [8.668, 6.488, 1.903], [1.058, 4.737, 10.95], [4.59, 4.517, 7.281], [7.761, 2.772, 7.87], [0.563, 9.462, 11.686], [2.583, 10.931, 8.954], [8.754, 6.785, 10.059], [2.04, 7.143, 11.762], [1.531, 8.284, 9.161], [10.149, 10.324, 7.271], [10.37, 8.865, 4.77], [3.955, 0.659, 5.873], [2.973, 6.016, 9.165], [8.636, 0.291, 8.721], [5.609, 6.877, 6.326], [0.684, 0.205, 6.983], [1.232, 9.145, 2.31], [10.193, 7.541, 7.744], [2.925, 9.959, 11.337], [5.302, 2.739, 9.595], [2.78, 4.848, 5.109], [6.749, 4.662, 11.214], [0.098, 3.274, 4.615], [11.413, 6.774, 2.706], [4.155, 8.724, 4.766], [4.49, 4.514, 2.482], [11.678, 10.797, 9.373], [9.805, 5.093, 7.377], [2.865, 7.085, 6.697]], "Ta": [[9.627, 8.776, 6.497], [1.453, 3.414, 0.358], [5.669, 0.475, 5.242], [0.193, 3.314, 9.302], [11.62, 8.564, 3.25], [11.101, 0.101, 7.9], [10.867, 4.328, 6.002], [5.766, 8.691, 5.747], [4.298, 6.209, 7.713], [1.35, 6.454, 9.999], [1.345, 9.959, 9.927], [10.281, 5.968, 9.108], [3.193, 0.776, 3.165], [6.912, 6.325, 10.267], [8.165, 1.154, 7.091], [9.875, 5.636, 2.911], [8.528, 2.641, 3.619], [1.814, 6.676, 5.173], [4.903, 9.624, 2.965], [0.084, 1.831, 3.446], [6.967, 3.333, 9.647], [2.837, 4.578, 3.202], [7.759, 11.732, 10.454], [2.189, 8.781, 0.703]]}}, "structure_relaxed_by_dft": {"cubic_cell_side_angstrom": 11.867, "positions_angstrom": {"Ba": [[10.012, 1.945, 0.043], [8.271, 10.705, 2.955], [2.436, 10.197, 6.213], [5.693, 1.564, 0.847], [6.051, 6.358, 1.876], [7.191, 4.901, 6.06], [3.396, 1.161, 9.908], [2.252, 2.636, 6.379], [5.079, 9.454, 9.932], [9.699, 8.902, 11.385]], "O": [[2.289, 6.528, 3.413], [7.931, 1.577, 2.093], [0.141, 5.772, 5.771], [5.858, 10.797, 1.963], [7.81, 2.014, 10.557], [9.537, 5.625, 4.787], [0.855, 8.339, 4.899], [8.839, 11.491, 11.596], [6.348, 8.478, 3.502], [3.467, 10.827, 3.588], [4.976, 9.535, 7.208], [7.125, 5.109, 8.643], [2.409, 2.668, 3.531], [10.247, 1.214, 3.408], [5.003, 1.378, 3.565], [7.508, 1.41, 4.792], [11.664, 3.3, 7.269], [10.041, 0.733, 6.325], [5.939, 11.85, 10.512], [10.988, 1.668, 9.035], [6.364, 7.571, 11.494], [1.622, 4.592, 1.738], [0.6, 2.202, 10.933], [7.714, 9.87, 9.686], [7.713, 8.817, 6.239], [7.811, 4.224, 3.35], [0.502, 2.166, 1.592], [10.248, 4.205, 10.0], [6.005, 10.644, 4.762], [11.289, 6.965, 10.337], [3.921, 8.572, 1.632], [1.238, 0.488, 3.95], [0.256, 5.37, 8.647], [10.074, 3.635, 2.416], [5.375, 6.958, 9.057], [1.953, 2.972, 8.805], [3.331, 2.956, 11.852], [6.549, 0.616, 6.906], [9.22, 3.039, 5.497], [10.303, 9.322, 2.167], [3.185, 0.726, 1.445], [8.581, 6.463, 1.821], [1.048, 4.638, 10.887], [4.56, 4.515, 7.165], [7.841, 2.867, 7.811], [0.509, 9.297, 11.675], [2.602, 10.767, 8.925], [8.686, 6.735, 10.087], [2.074, 7.028, 11.734], [1.446, 8.217, 9.137], [10.279, 10.219, 7.241], [10.164, 8.699, 4.755], [3.878, 0.626, 5.839], [2.903, 5.939, 9.101], [8.694, 0.378, 8.421], [5.579, 6.905, 6.339], [0.783, 0.278, 7.134], [1.165, 8.971, 2.366], [10.062, 7.45, 7.769], [2.835, 9.936, 11.369], [5.315, 2.703, 9.335], [2.598, 4.835, 5.17], [6.647, 4.659, 11.115], [11.846, 3.323, 4.611], [11.175, 6.596, 2.792], [4.154, 8.699, 4.721], [4.529, 4.564, 2.797], [11.597, 10.789, 9.446], [9.656, 5.009, 7.426], [2.838, 7.147, 6.678]], "Ta": [[9.554, 8.72, 6.535], [1.605, 3.312, 0.323], [5.622, 0.518, 5.245], [0.217, 3.317, 9.262], [11.437, 8.385, 3.27], [11.04, 0.128, 7.921], [10.715, 4.328, 6.016], [5.73, 8.719, 5.781], [4.226, 6.186, 7.68], [1.31, 6.409, 10.0], [1.321, 9.889, 9.946], [10.175, 5.898, 9.13], [3.151, 0.799, 3.217], [6.824, 6.321, 10.206], [8.336, 1.426, 6.748], [9.578, 5.431, 2.916], [8.652, 2.523, 3.482], [1.713, 6.656, 5.235], [4.866, 9.587, 2.948], [0.135, 1.905, 3.404], [6.952, 3.349, 9.527], [2.796, 4.611, 3.257], [7.761, 11.665, 10.08], [2.123, 8.673, 0.769]]}}, "run_times": ["melt and quench on the learned potential PET-MAD-S 1.6 (with VASP's single points, to correct its pressure), 6 runs (102 to 104 atoms): 6,111 to 14,255 s each on 4 vCPUs (AMD EPYC, Intel Xeon).", "r²SCAN+rVV10 relaxation in VASP, 6 runs (102 to 104 atoms): 958 to 7,433 s each on 16 vCPUs (AMD EPYC, Intel Xeon).", "r²SCAN response to a field in VASP, 4 runs (102 to 104 atoms): 1,470 to 3,365 s each on 16 vCPUs (AMD EPYC, Intel Xeon).", "r²SCAN+rVV10 force constants in VASP, 4 runs (102 to 104 atoms): 768 to 2,217 s each on 16 vCPUs (AMD EPYC, Intel Xeon).", "r²SCAN+rVV10 elastic constants in VASP, with no result: 2,991 s on 16 vCPUs (AMD EPYC).", "HSE06 levels in VASP, 4 runs (102 to 104 atoms): 301 to 724 s each on 16 vCPUs (AMD EPYC, Intel Xeon).", "r²SCAN optical spectrum in VASP, 4 runs (102 to 104 atoms): 701 to 1,643 s each on 16 vCPUs (AMD EPYC, Intel Xeon).", "r²SCAN+rVV10 elastic constants in VASP, 5 runs (102 to 104 atoms): 1,270 to 2,957 s each on 16 vCPUs (AMD EPYC, Intel Xeon)."]}